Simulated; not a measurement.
{"formula": "CuCoCrO4", "space_group": "P4_122", "property": "band gap and magnetic moments under pressure", "method": {"name": "r²SCAN+U (U = 2.3 eV on Co and 1 eV on Cr), from cells of slightly less and more volume with the shape and atoms relaxed, at 0 K", "program": "dft", "known_error": "In our tests of r²SCAN on nine mostly stiff crystals without moments, the gap's dE/d ln V was on average 1.0 eV from the measured one and its dE/dP 7 meV per GPa, though a soft crystal's error per GPa can be many times that, and those tests say nothing of a magnet's slopes."}, "notes": ["The remaining notes are on the crystal's structure and ground state.", "r²SCAN binds monovalent Cu in oxides too weakly against divalent Cu and the metal, by about 0.1 eV for each Cu atom in our test against measurement. So it makes Cu₂O unstable against CuO and Cu, though the real one is stable.", "r²SCAN+U can choose the wrong magnetic order, or give one to a crystal that really has none."], "caution": "The crystal's structure or ground state is in some doubt; see the notes after the results.", "values": {"gap_slope_with_pressure_meV_per_GPa": 7.1, "gap_slope_with_log_volume_eV": -1.32, "least_direct_gap_slope_with_log_volume_eV": -2.16, "log_moment_slope_with_log_volume": 0.94, "hydrostatic_bulk_modulus_GPa": 186}, "structure": {"cell": {"a": 5.944, "c": 7.651}, "sites": [["Cu", "4c", 0.2475, 0.2475, 0.375], ["Co", "4a", 0, 0.2453, 0], ["Cr", "4b", 0.5, 0.2431, 0], ["O", "8d", 0.034, 0.2432, 0.751], ["O", "8d", 0.2447, 0.4589, 0.0054]], "relaxed_in": "r²SCAN+U (U = 2.3 eV on Co and 1 eV on Cr)", "starting_structure": "a calculated one from the Open Quantum Materials Database"}, "ground_state": {"method": "r²SCAN+U", "program": "dft", "energy_above_hull_meV_per_atom": 39, "band_gap_eV": 0.21, "magnetic_order": "ferrimagnetic", "kind_of_order_is_decided_in_this_method": false}, "notes_on_the_results": {"notes": ["With 1% less and more volume (steps of 0.01 in ln V), and the shape and atoms relaxed, in the same magnetic order, the pressure changes by +1.89 and −1.82 GPa, which is a bulk modulus of 186 GPa. Each 1% of volume changes a by 0.16% and c by 0.68%.", "The r²SCAN+U gap changes by +14 meV when squeezed and by −13 meV when stretched, so dE/d ln V is −1.32 eV and dE/dP is 7.1 meV per GPa.", "The least direct gap changes by +23 meV when squeezed and by −21 meV when stretched, so its dE/d ln V is −2.16 eV and its dE/dP is 11.6 meV per GPa.", "The integral of the spin density's size, which is 0.58 μB per atom, changes by −0.86% when squeezed and by +1.03% when stretched, so d ln m/d ln V is 0.94. The net moment doesn't change.", "The remaining notes are on the crystal's structure and ground state.", "One compound that might be among its lowest competing phases, Cu₅Co₁₉O₃₂ (structure by analogy, space group R3m, with 56 atoms in its primitive cell), went uncalculated, so the energy above the hull may be too low.", "The magnetic order is undecided, since the states that were compared may fill their orbitals differently.", "The crystal has moments on Cu, which has no U, and in our tests on such compounds so narrow a gap in r²SCAN+U was typically a seventh of HSE06's."]}, "run_times": {"this_property": ["r²SCAN+U relaxation in a fixed cell, 7 runs (28 atoms, 150 k-points, spin-polarised): from 1.9 min (1 step) to 7.5 min (4 steps) on 16 vCPUs (Intel Xeon), summing to 33 min.", "r²SCAN+U single point with band energies, 3 runs (28 atoms, 150 k-points, spin-polarised): from 2.6 min (bands at 174 k-points) to 4.5 min (bands at 173 k-points) on 16 vCPUs (Intel Xeon), summing to 11 min.", "Together these used 12 vCPU-hours."]}}